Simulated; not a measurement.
{"formula": "Sc2Te3", "space_group": "Fddd", "property": "dielectric response", "method": {"name": "r²SCAN perturbation theory for the field, and r²SCAN+rVV10 finite displacements for the vibrations, at 0 K", "program": "dft", "known_error": "In our tests against measurements, in r²SCAN, electronic permittivities were typically 5% off (81 crystals)."}, "notes": ["The remaining notes are on the crystal's structure and ground state.", "With spin–orbit coupling a gap in r²SCAN+rVV10 is usually too narrow, so it needn't be nearer the real one than the gap without."], "caution": "Some of these results are doubtful; see the notes after them.", "structure": {"origin_choice": 2, "cell": {"a": 8.254, "b": 11.663, "c": 24.683}, "sites": [["Sc", "16g", 0.125, 0.125, 0.0429], ["Sc", "16g", 0.125, 0.125, 0.3746], ["Te", "16e", 0.378, 0.125, 0.125], ["Te", "32h", 0.1247, 0.375, 0.5419]], "relaxed_in": "r²SCAN+rVV10", "starting_structure": "a measured one from the Crystallography Open Database"}, "values": {"static_permittivity": null, "electronic_permittivity": null, "ionic_permittivity": null, "refractive_index": null, "principal_refractive_indices": null, "birefringence": null, "reflectance_below_the_gap": null, "electronic_polarisability_Å3_per_formula_unit": null, "static_permittivity_tensor": null, "electronic_permittivity_tensor": null, "born_charges_e": null, "infrared_active_frequencies_cm-1": null, "permittivity_that_each_adds": null, "other_optical_frequencies_cm-1": null, "highest_polar_longitudinal_frequency_cm-1": null}, "ground_state": {"method": "r²SCAN+rVV10", "program": "dft", "energy_above_hull_meV_per_atom": 0, "magnetic_order": "none"}, "notes_on_the_results": {"notes": ["The numbers that follow are only as calculated, and are too unsure to count as results. In r²SCAN+rVV10 the least direct gap is only 0.24 eV, which is too small for us to rely on the response to a field.", "Electronic permittivity ε∞, with the ions held: 11.54 along a, 11.48 along b and 11.76 along c, with a mean of 11.60. Well below the gap and above the vibrations, the mean gives a refractive index of 3.405, and the birefringence is 0.041.", "Born charges in e, as means over directions: Sc1 +3.76 (principal values +2.49, +3.88 and +4.91), Sc2 +4.37 (principal values +3.41, +3.50 and +6.21), Te1 −2.59 (principal values −3.96, −2.31 and −1.51), Te2 −2.77 (principal values −4.18, −2.44 and −1.68).", "Static permittivity, with the ions free and the cell held: 23.6 along a, 23.9 along b and 22.9 along c, with a mean of 23.5. Of the 11.9 that the ions add to the mean permittivity, 3.24 comes from the vibration at 173 cm⁻¹ (kinetic energy 77% Sc and 23% Te), 3.15 from that at 176 cm⁻¹ (74% Sc and 26% Te) and 2.31 from that at 160 cm⁻¹ (90% Sc and 10% Te). The lowest vibration that adds 0.1 or more is at 76 cm⁻¹ (80% Te and 20% Sc), and adds 0.12. The polar vibrations' mean frequency, weighted by what each adds and taken over inverse squares, is 155 cm⁻¹.", "Optical vibrations at Γ, without the longitudinal shift, run from 46 to 254 cm⁻¹, and number 57. The lowest optical vibration's kinetic energy is 78% Te and 22% Sc, and the highest one's 93% Sc. With the field that a long polar wave brings, the highest frequency in any direction is 258 cm⁻¹, and that vibration's kinetic energy is 85% Sc and 15% Te.", "Spin–orbit coupling closes the gap in r²SCAN+rVV10, so these values, which leave it out, may be far off.", "The remaining notes are on the crystal's structure and ground state.", "In r²SCAN+rVV10, a gap as narrow as this crystal's is often half the real one, or less."]}, "run_times": {"this_property": ["r²SCAN+rVV10 finite-difference Γ-point phonons with their ground state (20 atoms, 96 k-points): 13 min on 16 vCPUs (AMD EPYC).", "r²SCAN DFPT permittivity and Born charges with their ground state, 2 runs (20 atoms): 9.6 min (96 k-points, 384-point k-mesh for the field's response in a reduced basis) and 36 min (252 k-points, 960-point k-mesh for the field's response in a reduced basis) on 32 vCPUs (AMD EPYC).", "Together these used 28 vCPU-hours."]}}